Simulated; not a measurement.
{"formula": "Au3NbTe4", "space_group": "P-43m", "property": "dielectric response", "method": {"name": "r²SCAN perturbation theory for the field, and r²SCAN+rVV10 finite displacements for the vibrations, at 0 K", "program": "dft", "known_error": "In our tests against measurements, in r²SCAN, electronic permittivities over 5, in transition metals' compounds, were typically 16% too high (12 crystals), and static ones under 20 in those compounds were 13% off (10, mostly measured at room temperature)."}, "notes": ["In our tests on crystals that have gaps under 1.5 eV and no Pb or Bi, the electronic permittivity was up to 40% off.", "The indices and the reflectance, at normal incidence, hold well below the gap and above the vibrations, and the polarisability is by Clausius and Mossotti's relation.", "Tensors have x along a and y in the plane of a and b, and a Born tensor is that of the atom at its site's listed position, with a row for each direction of the field.", "The listed frequencies are harmonic, at Γ and transverse, with each degenerate set given once. Stability away from Γ wasn't calculated.", "The static permittivity is for a cell that keeps its shape, so it leaves out any part from a piezoelectric strain.", "The values leave out spin–orbit coupling.", "The remaining notes are on the crystal's structure and ground state.", "Without spin–orbit coupling, a narrow gap in r²SCAN+rVV10 of a compound of Sb, Te, Hg or Tl can be too wide as well as too narrow."], "caution": "Some of these results are doubtful; see the notes after them.", "values": {"static_permittivity": 11.1, "electronic_permittivity": 10.2, "ionic_permittivity": 0.92, "refractive_index": 3.19, "principal_refractive_indices": [3.193, 3.193, 3.193], "birefringence": 0.0, "reflectance_below_the_gap": 0.274, "electronic_polarisability_Å3_per_formula_unit": 43.1, "static_permittivity_tensor": [[11.1, 0, 0], [0, 11.1, 0], [0, 0, 11.1]], "electronic_permittivity_tensor": [[10.2, 0, 0], [0, 10.2, 0], [0, 0, 10.2]], "born_charges_e": [{"site": "Au", "mean": 0.52, "tensor": [[0.45, 0, 0], [0, 0.55, 0], [0, 0, 0.55]]}, {"site": "Nb", "mean": 0.33}, {"site": "Te", "mean": -0.47, "tensor": [[-0.47, -0.71, -0.71], [-0.71, -0.47, -0.71], [-0.71, -0.71, -0.47]]}], "infrared_active_frequencies_cm-1": [66, 103, 143, 225], "permittivity_that_each_adds": [0.55, 0.29, 0.01, 0.07], "other_optical_frequencies_cm-1": [35, 146, 147, 157], "highest_polar_longitudinal_frequency_cm-1": 226}, "structure": {"cell": {"a": 6.209}, "sites": [["Au", "3c", 0, 0.5, 0.5], ["Nb", "1b", 0.5, 0.5, 0.5], ["Te", "4e", 0.2462, 0.2462, 0.2462]], "relaxed_in": "r²SCAN+rVV10", "starting_structure": "a calculated one from the Alexandria database"}, "ground_state": {"method": "r²SCAN+rVV10", "program": "dft", "energy_above_hull_meV_per_atom": 1, "magnetic_order": "none"}, "notes_on_the_results": {"notes": ["The least direct gap is only 1.35 eV in r²SCAN+rVV10, whose gaps are usually too narrow, so the electronic permittivity and the figures that grow with it may be too large. In our tests r²SCAN's ε∞ was 7% above measurement in GaAs, but 29% in Cu₂O, whose band edge has d states.", "Of the 0.92 that the ions add to the mean permittivity, 0.55 comes from the vibration at 66 cm⁻¹ (kinetic energy 68% Au and 30% Te) and 0.29 from that at 103 cm⁻¹ (50% Au, 29% Te and 21% Nb). The polar vibrations' mean frequency, weighted by what each adds and taken over inverse squares, is 77 cm⁻¹.", "The lowest optical vibration's kinetic energy is 74% Au and 26% Te, and the highest one's 69% Nb and 28% Te."]}, "run_times": {"this_property": ["r²SCAN+rVV10 finite-difference Γ-point phonons with their ground state (8 atoms, 5×5×5 k-mesh): 28 s on 16 vCPUs (AMD EPYC).", "r²SCAN DFPT permittivity and Born charges with their ground state (8 atoms, 5×5×5 k-mesh, further k-points of its own for the field's response): 20 s on 16 vCPUs (AMD EPYC).", "Together these used 13 vCPU-minutes."]}}